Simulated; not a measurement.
{"formula": "Hf2(CN2)N2", "space_group": "P-3m1", "property": "large polarons", "method": {"name": "r²SCAN, by Fröhlich's model and Feynman's solution of it, from the band masses, the Born charges and the vibrations at Γ", "program": "dft", "known_error": "In our tests on six simple semiconductors and halides, the electrons' coupling lay within 20% of the value that follows from measurements in five (listed by Devreese, arXiv:cond-mat/0004497) and was half of it in CuCl (whose measured phonon we took from memory), and holes, edges of d or f bands and compounds of Pb, Bi or Po weren't tested."}, "notes": ["Spin–orbit coupling is left out. Where the edge is made of the p, d or f levels of Hf, it can change a mass severalfold, and the other values change with the mass.", "Masses are in electron masses, at the polar phonons' energy from each band edge, and α is the Fröhlich coupling. The model leaves out short-range forces, which can trap a carrier whatever its α.", "Here k is in the reciprocal vectors of the cell that is given.", "The remaining notes are on the crystal's structure and ground state.", "The gap in r²SCAN is typically 20 to 30% too narrow, by our tests."], "values": {"electron_frohlich_coupling": 1.65, "electron_polaron_binding_meV": 111, "electron_polaron_mass_m_e": 1.3, "hole_frohlich_coupling": 2.27, "hole_polaron_binding_meV": 148, "hole_polaron_mass_m_e": 2.3, "mean_longitudinal_polar_phonon_meV": 65}, "structure": {"cell": {"a": 3.515, "c": 8.041}, "sites": [["Hf", "2d", "1/3", "2/3", 0.3358], ["C", "1a", 0, 0, 0], ["N", "2c", 0, 0, 0.1524], ["N", "2d", "1/3", "2/3", 0.6057]], "relaxed_in": "r²SCAN", "starting_structure": "a calculated one, made by putting other elements into a structure from the Materials Project or the Crystallography Open Database and relaxing it with the learned potential PET-OMat"}, "ground_state": {"method": "r²SCAN", "program": "dft", "energy_above_hull_meV_per_atom": 0, "magnetic_order": "none"}, "notes_on_the_results": {"notes": ["ε∞ is 5.95 and ε₀ is 17.3, and 1/ε∞ − 1/ε₀, as a mean over directions, is 0.112. The longitudinal polar modes that screen most lie between 26 and 94 meV. One mean stands for them only roughly.", "Electrons, at K: the conductivity mass is 0.88, and α uses ⟨√m⟩² = 1.0. Summed over the polar modes, α is 1.65, and with a mean phonon of 66 meV the length √(ħ/2mω) is 7.6 Å. The polaron is bound by 111 meV, and its mass is 1.3. With the band's anisotropy, the coupling is taken to add to the polaron's mass as α = 1.90 would in a round band. By direction and band, the masses run from about 0.67 to 3.4 or more, so one mass stands for them only roughly.", "Holes, at a point near k = (0.01, 0.09, 0.02): the conductivity mass is 1.3, and α uses ⟨√m⟩² = 1.6. Summed over the polar modes, α is 2.27, and with a mean phonon of 63 meV the length √(ħ/2mω) is 6.1 Å. The polaron is bound by 148 meV, and its mass is 2.3. With the band's anisotropy, the coupling is taken to add to the polaron's mass as α = 2.68 would in a round band. By direction and band, the masses run from about 0.64 to 4.2 or more, so one mass stands for them only roughly."]}, "run_times": {"this_property": ["r²SCAN DFPT Γ-point phonons, permittivity and Born charges with their ground state (7 atoms, 144 k-points, 192-point k-mesh for the field's response in a reduced basis): 44 s on 16 vCPUs (AMD EPYC).", "r²SCAN single point with band energies, 2 runs (7 atoms, 144 k-points): 5 s (bands at 1 k-point) and 11 s (bands at 70 k-points) on 4 vCPUs (AMD EPYC).", "r²SCAN single point with band energies (7 atoms, 144 k-points, bands at 393 k-points): 4 s on 16 vCPUs (AMD EPYC).", "Together these used 14 vCPU-minutes."]}}